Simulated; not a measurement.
{"material": "amorphous Ta₀.₉Al₀.₁O₂.₄ on Si", "family": "amorphous insulators on silicon, germanium and other cubic channels", "design": {"channel": "Si", "host": "Ta", "guest": "Al", "share": 0.1, "nitrogen": 0}, "what": "band alignment of amorphous Ta₀.₉Al₀.₁O₂.₄ and Si(001), as the mean of 10 stacks", "method": "A stack is periodic, with two abrupt interfaces on Si(001), and has no native oxide, interlayer, hydrogen or fixed charge. The insulator has just enough extra anions to take the electrons of the faces' cut bonds. The insulator was melted and quenched between the faces by the learned potential PET-MAD, with every mass set to 25 u, under restraints that keep the channel whole, its back bonds free of anions, the anions apart and the film unpolarised. Then r²SCAN relaxed it for up to about eight steps at one k-point, with the channel's inner planes held, and lined up the two sides by the potentials at their atoms. The insulator's edges are medians over 6 cells of the glass alone, which PET-MAD quenched and r²SCAN relaxed. They are from PBE0 with 1/ε∞ of exact exchange, in one snapshot of PET-MAD's zero-point and 300 K vibrations. The channel's edges are HSE06's at r²SCAN's lattice, with the valence edge raised as spin–orbit coupling raises r²SCAN's. The code is our DFT code, but for the channel's lattice and spin–orbit shift and the glass's ε∞, which are VASP's. The optical permittivity is from r²SCAN in VASP.", "check_against_measurements": {"summary": "This method failed its check, against internal photoemission from one group on 12 channels and photoemission from seven groups on silicon. Between channels, a change in the insulator's conduction edge over the channel's valence edge was 0.68 eV off (root mean square), where 0.5 was allowed and predicting no change gives 0.70. A change of insulator was 0.69 eV off for electrons, against 0.64, and 0.87 for holes, against 0.92. Without silica, both were about twice as far off as predicting no change. Against internal photoemission, the conduction edges of insulators other than silica lay 0.5 eV too low on silicon, on average, and 0.5 eV too high on germanium. Barriers for holes were 0.7 eV too high on average, and Al₂O₃'s and HfO₂'s on silicon 0.9 to 2.3 eV too high. Nine of the alloy channels weren't compared, SiGe among them. The channel's gap, which the barrier for electrons subtracts, is unchecked, as are the density, the permittivity and the bonds.", "properties": {}}, "caveats": ["The potential feels no long-range field, and it sets where the ions near the interface end up, and so the interface's dipole. Melting eight pairs again in r²SCAN moved their mean barriers by up to 0.7 eV, and the standard errors leave that out.", "A stack has a gap if r²SCAN gives it over 0.3 eV at its one k-point. The others are averaged in, and the mean is unsound if they are the majority.", "By our own rule, a cell is partly crystallised if its cations' strongest Bragg peak is over half a perfect crystal's. Glassy ones have 0.15 to 0.4 of it, and some lie between.", "The hybrid's gaps of these glasses can miss those of real films by about 2 eV either way. Silica's is 9.9 eV against a measured 8.9 (Afanas'ev and Stesmans, 2000)."], "against_photoemission": "This very pair wasn't compared. In the check's Ta₂O₅ on Si, the barrier for holes is 0.53 eV above one group's measured value. This design may miss by another amount.", "percent_of_stacks_with_a_gap": 90.0, "channel_gap_ev": 1.117, "values": {"electron_barrier_ev": 0.734, "hole_barrier_ev": 3.897, "insulator_gap_ev": 5.748, "density_g_cm3": 6.533, "optical_permittivity": 3.785}, "standard_errors_of_sampling": {"electron_barrier_ev": 0.123, "hole_barrier_ev": 0.127, "insulator_gap_ev": 0.072, "density_g_cm3": 0.04, "optical_permittivity": 0.044}, "standard_deviation_between_stacks_ev": 0.364, "with_the_glass_edges_from": {"r2scan": {"electron_barrier_ev": 0.046, "hole_barrier_ev": 2.855}, "hse06": {"electron_barrier_ev": 0.375, "hole_barrier_ev": 3.544}, "dielectric_dependent_pbe0_at_rest": {"electron_barrier_ev": 0.784, "hole_barrier_ev": 4.072}}, "partly_crystallised_but_counted_with_the_rest": {"stacks": "0 of 10", "cells_of_the_glass": "0 of 6"}, "definitions": "The barrier for holes is the channel's valence edge less the insulator's, and that for electrons is the insulator's conduction edge less the channel's. By our own rule, the glass's valence edge passes over one filled level for every 20 anions, which in oxides usually puts it 0.2 to 0.7 eV under the highest, and with nitrogen can put it further. Its conduction edge passes over up to as many empty levels that are spread over fewer than ten atoms.", "run_times": ["r²SCAN and HSE06 on the channel's crystal in our DFT code (8 atoms): 26 s on 16 vCPUs (Intel Xeon).", "melt, quench and vibrations of the glass with PET-MAD, 6 runs (102 atoms): 797 to 1,451 s each on 4 vCPUs (AMD EPYC, Intel Xeon).", "r²SCAN relaxation of the glass in our DFT code, 6 runs (102 atoms): 92 to 294 s each on 16 vCPUs (AMD EPYC).", "levels of the glass in our DFT code, once with HSE06 and twice with dielectric-dependent PBE0, 6 runs (102 atoms): 207 to 438 s each on 16 vCPUs (AMD EPYC, Intel Xeon).", "melt and quench of the insulator on the channel with PET-MAD, 10 runs (213 atoms): 457 to 1,401 s each on 16 vCPUs (AMD EPYC, Intel Xeon).", "r²SCAN relaxation of the stack in our DFT code, 10 runs (213 atoms): 95 to 152 s each on 16 vCPUs (AMD EPYC, Intel Xeon)."]}